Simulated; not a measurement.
{"reaction": "SiMe3(OMe) → SiHMe3 + HCHO", "what": "β-Hydride elimination from OMe in methoxytrimethylsilane, in the gas", "ligands": {"Me": "methyl", "OMe": "methoxo"}, "about": "Each species is calculated as one uncharged molecule in vacuum, in its lowest form found, whatever its form in a real solid, liquid or vapour. Molecules are chosen to fill series, and some have never been made.", "series": ["β-Hydride elimination from OMe in MMe3(OMe), in the gas", "β-Hydride elimination from X in SiMe3X, in the gas", "β-Hydride elimination from OMe in Si(OMe)Z3, in the gas"], "method": {"program": "The DFT code, in Gaussian basis sets, with all electrons and scalar relativity (X2C).", "structures": "Shapes, conformers and spins were searched with the learned potential OrbMol-v2. The lowest few of each spin were then relaxed in PBE0-D3(BJ), which also gave the harmonic vibrations. That used x2c-TZVPPall on C and H, and the energies' basis on other atoms.", "energies": "Single points on those structures, each with a search for lower electronic states, in x2c-TZVPPall (quadruple zeta from K on) with added diffuse functions, and with no counterpoise correction. Open shells are unrestricted, and so is a singlet where that lowers it. Each species has the spin that is lowest in ωB97M-V, which is the main method. ωB97M(2) is a double hybrid.", "CCSD(T)": "On restricted Hartree–Fock orbitals, in x2c-TZVPPall, plus MP2's change on going to x2c-QZVPPall with added diffuse functions. Hf to Hg instead have cc-pwCVTZ-PP and cc-pwCVQZ-PP, with core potentials. The valence is correlated, with any shells just under it, and the rest is frozen. It isn't extrapolated to a complete basis.", "thermal_terms": "An ideal gas at 1 bar, of rigid rotors with PBE0-D3(BJ)'s unscaled harmonic vibrations. The entropy of modes under about 100 cm⁻¹ is damped by Grimme's formula. Only one conformer counts, so entropies and free energies of floppy molecules are rough. All the methods share these terms, and the spin–orbit shift.", "charges_and_bond_orders": "Intrinsic charges and spin populations come from the DFT code's own form of intrinsic atomic orbitals, and bond orders are Wiberg–Mayer indices in similar orbitals.", "spin_orbit_coupling": "Only degenerate radicals' first-order lowering is counted, from their PBE0 orbitals, or for a free atom from the DFT code's built-in PBE atom."}, "check_against_measurements": "This kind of step is unchecked, as the check had no such case. On 16 measured enthalpies of reductive elimination (of H2, CH4, SiH4 or a halogen, mostly from groups 13 and 14), ωB97M-V is off by a mean of 11 kJ/mol (3.7%), and passes the marks that were set beforehand.", "check_of_the_search": "Of 139 random reactions that were searched again, with 2.5 times the effort and other random starts, 0 of 263 species and 2 of 32 saddles came out over 4 kJ/mol lower. The largest fall in a barrier was 41 kJ/mol (13%). The reaction enthalpies moved by a mean of 0.1 kJ/mol (0.04%). That leaves out 1 whose repeat hadn't ended.", "products_less_reactants": {"enthalpy_at_298_K_kJ_per_mol": {"ωB97M-V": 191.9, "PBE0-D3(BJ)": 195.4, "r²SCAN-D4": 196.1, "ωB97M(2)": 188.4, "CCSD(T)": 188.8}, "agreement": "The 5 values agree on its sign. They span 8 kJ/mol, or 4% of ωB97M-V's.", "its_parts_kJ_per_mol": {"ωB97M-V electronic energy": 210.0, "spin–orbit shift": 0.0, "PBE0-D3(BJ) zero-point energy": -20.0, "heating to 298 K": 2.0}, "PBE0-D3(BJ)_entropy_at_298_K_J_per_mol_K": 145, "ωB97M-V_Gibbs_energy_at_1_bar_kJ_per_mol": {"298 K": 149, "500 K": 118, "700 K": 87}, "D3(BJ)_dispersion's_part_of_PBE0's_value_kJ_per_mol": 8.8}, "barrier": {"path": "One step, in the reactant's spin, in which a hydrogen moves from the ligand's β carbon to the centre, through a four-membered ring. No other mechanism was searched, and one may be faster.", "search": "It's the lowest found in 16 tries with the learned potential OrbMol-v2, refined in PBE0-D3(BJ). Only the potential's own saddle, which lies close by, was followed downhill to both sides.", "check_against_measurements": "This reaction counts as unchecked, as the check had too few cases like it. A check on 9 measured activation energies (of β-hydride elimination from alkyls of B, Al and Ga, and of the decay of SiH4, Si2H6 and GeH4) missed its marks, as only 5 gave a saddle in PBE0. With ωB97M-V added for such saddles, 9 of the same cases give one, and ωB97M-V is off by a mean of 10 kJ/mol (6.3%), and most on Si2H6, whose saddle lies under its products. Its changes between like molecules are 83% off, and too few are clear for a verdict.", "from_the_separate_reactants_to_the_saddle_without_tunnelling": {"enthalpy_at_298_K_kJ_per_mol": {"ωB97M-V": 311.8, "PBE0-D3(BJ)": 300.4, "r²SCAN-D4": 296.1, "ωB97M(2)": 315.6, "CCSD(T)": 319.1}, "agreement": "The 5 values agree on its sign. They span 23 kJ/mol, or 7% of ωB97M-V's.", "its_parts_kJ_per_mol": {"ωB97M-V electronic energy": 326.3, "spin–orbit shift": 0.0, "PBE0-D3(BJ) zero-point energy": -12.7, "heating to 298 K": -1.8}, "PBE0-D3(BJ)_entropy_at_298_K_J_per_mol_K": -13, "ωB97M-V_Gibbs_energy_at_1_bar_kJ_per_mol": {"298 K": 316, "500 K": 318, "700 K": 321}, "D3(BJ)_dispersion's_part_of_PBE0's_value_kJ_per_mol": -1.7}, "saddle_in_PBE0-D3(BJ)": {"imaginary_wavenumber_cm⁻¹": 465, "breaking": [{"bond": "C–H", "length_Å": 1.37, "order": 0.45}, {"bond": "Si–O", "length_Å": 2.247, "order": 0.15}], "forming": [{"bond": "Si–H", "length_Å": 1.626, "order": 0.38}], "moving_hydrogen's_intrinsic_charge_e": -0.04, "centre's_intrinsic_charge_e": 1.29, "atoms_Å": "Si 0.000 0.000 0.000; C 1.521 0.601 -0.954; H 2.439 0.124 -0.602; H 1.635 1.681 -0.811; H 1.429 0.418 -2.027; C 0.394 0.229 1.800; H 0.875 -0.670 2.192; H -0.510 0.398 2.381; H 1.088 1.063 1.924; C -1.469 0.773 -0.831; H -2.290 0.910 -0.130; H -1.826 0.126 -1.635; H -1.183 1.731 -1.272; C -0.757 -2.202 0.079; O -1.524 -1.456 0.779; H 0.276 -1.519 -0.508; H -1.114 -2.606 -0.888; H -0.073 -2.914 0.581"}}, "rates": {"method": "Transition-state theory for this one path, with no tunnelling or recrossing. It's capped where the step or its reverse would outrun the collisions of hard spheres 5 Å across. It's the forward rate alone, in the high-pressure limit, so a small molecule at a reactor's pressure can be far slower, and a surface far faster. The rates aren't checked against measurements, and an error of 10 kJ/mol changes one 8-fold at 300 °C. The methods share their entropies, whose error can be tenfold too, and isn't in the spread.", "200 °C": {"log10_of_the_rate_per_s": {"ωB97M-V": -22.1, "PBE0-D3(BJ)": -20.8, "r²SCAN-D4": -20.4, "ωB97M(2)": -22.5, "CCSD(T)": -22.9}, "spread_across_methods_in_powers_of_ten": 2.5, "in_ωB97M-V": {"set_by": "the saddle", "ΔH_kJ_per_mol": 311, "log10_of_the_prefactor_of_exp(−ΔH/RT)_per_s": 12.2}}, "300 °C": {"log10_of_the_rate_per_s": {"ωB97M-V": -16.0, "PBE0-D3(BJ)": -15.0, "r²SCAN-D4": -14.6, "ωB97M(2)": -16.4, "CCSD(T)": -16.7}, "spread_across_methods_in_powers_of_ten": 2.1, "in_ωB97M-V": {"set_by": "the saddle", "ΔH_kJ_per_mol": 311, "log10_of_the_prefactor_of_exp(−ΔH/RT)_per_s": 12.3}}, "400 °C": {"log10_of_the_rate_per_s": {"ωB97M-V": -11.7, "PBE0-D3(BJ)": -10.8, "r²SCAN-D4": -10.5, "ωB97M(2)": -12.0, "CCSD(T)": -12.3}, "spread_across_methods_in_powers_of_ten": 1.8, "in_ωB97M-V": {"set_by": "the saddle", "ΔH_kJ_per_mol": 310, "log10_of_the_prefactor_of_exp(−ΔH/RT)_per_s": 12.3}}}, "species": [{"species": "SiMe3(OMe)", "name": "methoxytrimethylsilane", "formula": "C4H12OSi", "spin": "singlet", "starts_relaxed": {"by the learned potential": 24, "by DFT, until clearly higher": 1}, "in_PBE0-D3(BJ)": {"bonds_to_the_centre": [{"ligand": "Me", "count": 2, "distances_Å": {"Si–C": 1.871}, "bond_order": 0.85, "relaxed_force_constant_N_per_m": 284, "ligand's_intrinsic_charge_e": -0.32}, {"ligand": "Me", "count": 1, "distances_Å": {"Si–C": 1.861}, "bond_order": 0.89, "relaxed_force_constant_N_per_m": 298, "ligand's_intrinsic_charge_e": -0.3}, {"ligand": "OMe", "count": 1, "distances_Å": {"Si–O": 1.656}, "bond_order": 0.77, "relaxed_force_constant_N_per_m": 433, "ligand's_intrinsic_charge_e": -0.47}], "angles_degrees": {"C–Si–C": [109, 111], "C–Si–O": [105, 110]}, "centre's_charge_e": {"intrinsic": 1.39, "Bader": 2.96}, "dipole_moment_D": 1.01, "highest_filled_level_eV": -7.61, "orbital_gap_eV": 7.37, "zero_point_energy_kJ_per_mol": 401.6, "entropy_at_298_K_J_per_mol_K": 405, "strongest_harmonic_infrared_bands_[cm⁻¹,km/mol]": [[860, 217], [887, 164], [1150, 191], [1214, 81], [1273, 102]], "atoms_Å": "Si 0.000 0.000 0.000; C 1.612 0.028 -0.948; H 2.396 -0.507 -0.406; H 1.951 1.056 -1.100; H 1.510 -0.431 -1.934; C 0.201 0.757 1.688; H 0.955 0.220 2.266; H -0.738 0.722 2.243; H 0.512 1.802 1.614; C -1.314 0.892 -0.988; H -2.275 0.872 -0.471; H -1.452 0.443 -1.975; H -1.037 1.938 -1.142; C -0.726 -2.484 -0.745; O -0.466 -1.564 0.281; H -1.550 -2.156 -1.389; H -1.007 -3.437 -0.294; H 0.155 -2.653 -1.375"}}, {"species": "SiHMe3", "name": "trimethylsilane", "formula": "C3H10Si", "spin": "singlet", "starts_relaxed": {"by the learned potential": 16, "by DFT, until clearly higher": 1}, "in_PBE0-D3(BJ)": {"bonds_to_the_centre": [{"ligand": "H", "count": 1, "distances_Å": {"Si–H": 1.493}, "bond_order": 0.92, "relaxed_force_constant_N_per_m": 271, "ligand's_intrinsic_charge_e": -0.16}, {"ligand": "Me", "count": 3, "distances_Å": {"Si–C": 1.873}, "bond_order": 0.91, "relaxed_force_constant_N_per_m": 285, "ligand's_intrinsic_charge_e": -0.29}], "angles_degrees": {"C–Si–C": [110], "C–Si–H": [109]}, "centre's_charge_e": {"intrinsic": 1.03, "Bader": 2.81}, "dipole_moment_D": 0.59, "highest_filled_level_eV": -8.54, "orbital_gap_eV": 8.36, "zero_point_energy_kJ_per_mol": 311.5, "entropy_at_298_K_J_per_mol_K": 331, "strongest_harmonic_infrared_bands_[cm⁻¹,km/mol]": [[868, 61], [911, 317], [1273, 77], [2176, 158], [3130, 58]], "atoms_Å": "Si 0.000 0.000 0.000; H -1.474 -0.203 0.126; C 0.868 -1.176 1.171; H 0.572 -0.993 2.206; H 1.953 -1.056 1.107; H 0.632 -2.216 0.934; C 0.400 1.775 0.447; H 0.096 2.003 1.471; H -0.112 2.474 -0.218; H 1.474 1.962 0.366; C 0.504 -0.354 -1.769; H -0.006 0.313 -2.466; H 1.581 -0.216 -1.899; H 0.263 -1.381 -2.051"}}, {"species": "HCHO", "name": "formaldehyde", "formula": "CH2O", "smiles": "C=O", "spin": "singlet"}], "run_times": ["search over shapes, conformers and spins, with the learned potential OrbMol-v2, 3 runs (4 to 18 atoms): 12 to 42 s each on 4 vCPUs (AMD EPYC, Intel Xeon).", "PBE0-D3(BJ) relaxations and vibrations, in the DFT code (18 atoms): 28 s on 8 vCPUs (AMD EPYC).", "single points in four functionals, with PBE0's charges and bond orders, in the DFT code, 2 runs (18 atoms): 41 to 45 s each on 8 vCPUs (AMD EPYC).", "PBE0-D3(BJ) relaxations and vibrations, in the DFT code, 2 runs (4 to 14 atoms): 8 to 23 s each on 4 vCPUs (AMD EPYC).", "single points in four functionals, with PBE0's charges and bond orders, in the DFT code, 2 runs (4 to 14 atoms): 11 to 48 s each on 4 vCPUs (AMD EPYC).", "CCSD(T) in a triple-zeta basis, and MP2 in a quadruple-zeta one, in the DFT code, 3 runs (14 to 18 atoms): 14 to 93 s each on 16 vCPUs (AMD EPYC).", "CCSD(T) in a triple-zeta basis, and MP2 in a quadruple-zeta one, in the DFT code (4 atoms): 4 s on 4 vCPUs (AMD EPYC).", "search for the saddle point, with the learned potential OrbMol-v2 (18 atoms): 174 s on 4 vCPUs (AMD EPYC).", "PBE0-D3(BJ) saddle search and vibrations, in the DFT code (18 atoms): 37 s on 8 vCPUs (AMD EPYC)."]}